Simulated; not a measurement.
{"formula": "MgP4", "space_group": "P4_12_12", "property": "spin–orbit splittings at the band edges", "method": {"name": "r²SCAN with spin–orbit coupling", "program": "dft", "known_error": "In our tests on 11 semiconductors with no atom heavier than tellurium, r²SCAN's split-off energies were typically 5% under the measured ones (in Carrier and Wei, arXiv:cond-mat/0403409), while its gaps are usually too narrow, and its spin splittings have had only one test against measurement (Sakano et al., arXiv:1205.3005)."}, "notes": ["The bands, and so the gap, were made self-consistent with spin–orbit coupling, with no atom moved.", "Coordinates of k are in the reciprocal axes of the conventional cell.", "The remaining notes are on the crystal's structure and ground state.", "The gap in r²SCAN is typically 20 to 30% too narrow, by our tests."], "structure": {"cell": {"a": 5.135, "c": 14.955}, "sites": [["Mg", "4a", 0.2019, 0.2019, 0], ["P", "8b", -0.0006, 0.0978, 0.6248], ["P", "8b", 0.0843, 0.6836, 0.8003]], "relaxed_in": "r²SCAN", "starting_structure": "a guess, made by putting other elements into another crystal's structure, and relaxing or resizing it with learned potentials"}, "values": {"r²SCAN_gap_without_the_coupling_eV": 1.67, "r²SCAN_gap_with_the_coupling_eV": 1.67, "valence_top_at": "near k = (0.08, 0, 0)", "conduction_bottom_at": "near k = (0.08, 0.08, 0.25)", "valence_spin_splitting_meV": 8, "valence_spin_splitting_coefficient_α_eV_Å": 0.06, "conduction_spin_splitting_meV": 3}, "ground_state": {"method": "r²SCAN", "program": "dft", "energy_above_hull_meV_per_atom": 0, "magnetic_order": "none"}, "notes_on_the_results": {"notes": ["Without the coupling, the valence edge at Γ has three levels within 157 meV. With it, the second pair of levels there lies 151 meV lower than the first, and the third 163 meV lower. The closest fit to one threefold level has a split-off energy of 17 meV. That doesn't count as a value, since unrelated levels can fit so small an energy by chance.", "Without the coupling, the conduction edge isn't a threefold level that lies clear of the other bands, so it gets no split-off energy.", "Spins at the valence edge: the band's two branches lie 8.2 meV apart. The edge lies 0.102 Å⁻¹ from Γ, where time reversal makes them meet, and 5.5 meV higher than the band there. Near Γ they part by 2αk, with a linear coefficient α of 0.06 eV Å across [0 0 1] and next to nothing along it. The spins point towards the point or away from it, in a radial pattern, one way where k lies along [0 0 1] and the other way where it lies across that. Their component along any one axis makes up at most 50% of their squared length, with each direction of k weighted by its splitting squared. Rashba's pattern makes up 0% of the spins' squared length, with the same weights.", "Spins at the conduction edge: the band's two branches lie 2.9 meV apart. The edge lies 0.178 Å⁻¹ from Γ, where time reversal makes them meet, and 172 meV lower than the band there. That is more than the splitting, so the edge has been moved by something else, and no linear coefficient describes it."]}, "run_times": {"this_property": ["r²SCAN+SOC single point with band energies (20 atoms, 32 k-points, with a search for the band edges over many further k-points): 75 s on 16 vCPUs (AMD EPYC)."]}}